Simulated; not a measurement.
{"formula": "CaScAu4Zn2", "space_group": "R-3m", "property": "relaxed structure and formation energy", "method": {"name": "r²SCAN", "program": "our DFT code", "known_error": "On alloys and other crystals with few anions or none in our tests, it missed measured formation enthalpies by 0.05 eV per atom and volumes by 1.5% on average. Its competing phases and elements may have used any of our builds. Put on one zero, their energies agreed within 0.13 meV per atom in nine of ten, but about one magnetic run in fifty ended in another state."}, "notes": ["A learned potential took the relaxation's first steps, and DFT finished it. No distortion of lower symmetry was looked for, except any that an order of spins or orbitals brings, so the crystal may be unstable against one.", "The values with spin–orbit coupling rest on a further run, with no atom moved. All the others leave it out. In our tests on six compounds, our DFT code and VASP differed by 0.01 eV per atom on average in the coupling's effect on the formation energy.", "The hull is built from a list of measured and predicted phases of these elements, in the same method. Most of those were relaxed by a learned potential and then loosely by DFT, which in a few left the potential's cell as it was.", "In our tests the cohesive energies of 22 transition metals missed by 0.4 eV per atom on average, and a compound carries its elements' errors in proportion.", "The states at the Fermi level are averaged over about 0.1 eV.", "A label such as Au1 counts that element's sites, in the structure's order.", "Our list of phases has no other structure of this formula, so none was compared."], "values": {"formation_energy_eV_per_atom": -0.583, "energy_above_hull_meV_per_atom": 86, "cohesive_energy_eV_per_atom": 3.43, "band_gap_eV": 0.0, "states_at_fermi_level_per_eV_per_atom": 0.44, "unenhanced_sommerfeld_coefficient_mJ_per_K2_per_mol_of_atoms": 1.05, "density_g_per_cm3": 10.96, "volume_Å3_per_atom": 19.01, "magnetic_order": "none", "formation_energy_with_spin_orbit_eV_per_atom": -0.596, "band_gap_with_spin_orbit_eV": 0.0, "states_at_fermi_level_with_spin_orbit_per_eV_per_atom": 0.43, "dimensions_of_bonding": 3, "is_polar": false, "nearest_neighbours_Å": {"Au–Zn": 2.74, "Sc–Au": 2.74, "Ca–Au": 3.03}, "neighbours": {"Ca": "8 Au (6 at 3.03 and 2 at 3.11 Å) and 6 Zn at 3.51 Å", "Sc": "8 Au (2 at 2.74 and 6 at 2.86 Å) and 6 Zn at 3.25 Å", "Au1": "4 Zn (3 at 2.74 and 1 at 3.06 Å), 3 Sc at 2.86 Å, 3 Au at 3.07 Å and 1 Ca at 3.11 Å", "Au2": "1 Sc at 2.74 Å, 3 Zn at 2.75 Å, 3 Ca at 3.03 Å and 3 Au at 3.07 Å", "Zn": "7 Au (3 at 2.74, 3 at 2.75 and 1 at 3.06 Å), 3 Sc at 3.25 Å and 3 Ca at 3.51 Å"}, "lowest_mixture_of_other_formulas": [{"formula": "CaAu2Zn2", "space_group": "I4/mmm", "share_of_atoms": 0.625, "formation_energy_eV_per_atom": -0.547, "structure_is_from": "OQMD"}, {"formula": "ScAu2", "space_group": "I4/mmm", "share_of_atoms": 0.375, "formation_energy_eV_per_atom": -0.874, "structure_is_from": "the Materials Project"}], "energy_above_that_mixture_meV_per_atom": 86}, "structure": {"cell": {"a": 4.542, "c": 25.531}, "sites": [["Ca", "3a", 0, 0, 0], ["Sc", "3b", 0, 0, 0.5], ["Au", "6c", 0, 0, 0.122], ["Au", "6c", 0, 0, 0.3928], ["Zn", "6c", 0, 0, 0.2418]], "relaxed_in": "r²SCAN", "before_relaxation": {"source": "a calculated one from the Alexandria database", "space_group": "R-3m", "cell": {"a": 4.63, "c": 24.991}, "sites": [["Ca", "3a", 0, 0, 0], ["Sc", "3b", 0, 0, 0.5], ["Au", "6c", 0, 0, 0.1247], ["Au", "6c", 0, 0, 0.3895], ["Zn", "6c", 0, 0, 0.2442]]}}, "notes_on_the_results": {"notes": ["The formation energy is relative to fcc Ca, hcp Sc (ferromagnetic in r²SCAN, unlike the real metal; the moments lower that metal by about 40 meV per Sc atom), fcc Au and hcp Zn.", "No lower state came from starting with parallel or opposed spins."]}, "run_times": {"relaxation_and_ground_state": ["The learned potential PET-MAD, first guess at the structure, which DFT may not use (8 atoms): 11 s on 4 vCPUs (AMD EPYC).", "Our DFT code, r²SCAN single point, 6 runs (8 atoms): from 7 s (256 k-points, light settings) to 21 s (256 k-points, spin-polarised, light settings) on 4 vCPUs (AMD EPYC), summing to 76 s.", "Our DFT code, r²SCAN single point, 3 runs (16 atoms, 128 k-points, spin-polarised, light settings): 10 to 23 s each on 16 vCPUs (AMD EPYC), summing to 52 s.", "Our DFT code, r²SCAN relaxation (8 atoms, 256 k-points, 6 steps): 19 s on 4 vCPUs (AMD EPYC).", "Our DFT code, r²SCAN single point with band energies (8 atoms, 338 k-points, bands at 156 k-points): 9 s on 16 vCPUs (AMD EPYC).", "Our DFT code, r²SCAN single point with density of states (8 atoms, 196 k-points, 1,568-point k-mesh for the density of states): 7 s on 16 vCPUs (AMD EPYC).", "Our DFT code, r²SCAN+SOC single point with density of states (8 atoms, 196 k-points, 1,568-point k-mesh for the density of states): 23 s on 16 vCPUs (AMD EPYC).", "Together these used 31 vCPU-minutes."]}}